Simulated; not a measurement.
{"formula": "C18H14N8", "space_group": "P2_1/c", "property": "Bader charges", "method": {"name": "r²SCAN+rVV10, with Bader's analysis of the density", "program": "our DFT code", "known_error": "In our tests on over 100 crystals, our DFT code's and VASP's mean charges of an element differed by 0.01 e in the median, and by about 0.3 e at most, in perchlorates, where our DFT code's match a calculation with all the electrons."}, "notes": ["Sites are numbered by element in the order of the structure's list, and are given only where an element's atoms differ by 0.05 e or more.", "A Bader charge is not an oxidation state: in a salt it's usually smaller, and in an alloy it also counts how the atoms share the space.", "Our own script averages the atoms' charges, and gives any maximum of the density on a bond between two like atoms of a non-metal or metalloid to those atoms."], "caution": "The crystal's structure or ground state is in some doubt; see the notes after the results.", "structure": {"cell": {"a": 7.433, "b": 8.201, "c": 12.856, "beta": 99.66}, "sites": [["C", "4e", 0.0243, 0.0998, 0.414], ["C", "4e", 0.0495, 0.6683, 0.0042], ["C", "4e", 0.0743, 0.5644, 0.9146], ["C", "4e", 0.2871, 0.2001, 0.1676], ["C", "4e", 0.3054, 0.0463, 0.7539], ["C", "4e", 0.342, 0.1379, 0.6683], ["C", "4e", 0.4245, 0.0687, 0.5842], ["C", "4e", 0.4572, 0.1651, 0.4985], ["C", "4e", 0.4692, 0.5982, 0.0832], ["H", "4e", 0.0451, 0.1752, 0.3477], ["H", "4e", 0.1032, 0.6053, 0.5698], ["H", "4e", 0.1595, 0.625, 0.4471], ["H", "4e", 0.1757, 0.5561, 0.7766], ["H", "4e", 0.191, 0.7456, 0.8365], ["H", "4e", 0.4246, 0.2058, 0.9967], ["H", "4e", 0.4437, 0.6761, 0.1475], ["N", "4e", 0.0974, 0.6747, 0.504], ["N", "4e", 0.147, 0.6283, 0.8363], ["N", "4e", 0.2373, 0.0652, 0.1674], ["N", "4e", 0.2714, 0.5285, 0.3252]], "relaxed_in": "r²SCAN+rVV10", "starting_structure": "a measured one from the Crystallography Open Database"}, "values": {"mean_charges_e": {"C": 0.36, "H": 0.31, "N": -1.34}, "charges_of_unlike_sites_e": {"C1": 0.04, "C2": 0.57, "C3": 0.59, "C4": 0.89, "C5": 0.91, "C6": 0.23, "C7": 0.01, "C8": -0.03, "C9": -0.03, "H1": 0.07, "H2": 0.49, "H3": 0.48, "H4": 0.51, "H5": 0.49, "H6": 0.07, "H7": 0.05, "N1": -1.29, "N2": -1.31, "N3": -1.37, "N4": -1.37}, "mean_basin_volumes_Å3": {"C": 9.2, "H": 4.6, "N": 18.9}}, "ground_state": {"method": "r²SCAN+rVV10", "program": "our DFT code", "energy_above_hull_meV_per_atom": 234, "magnetic_order": "none"}, "notes_on_the_results": {"notes": ["The remaining notes are on the crystal's structure and ground state.", "In r²SCAN+rVV10, a gap as narrow as this crystal's is often half the real one, or less."]}, "run_times": {"this_property": ["Our DFT code, r²SCAN+rVV10 single point with Bader charges (80 atoms, 60 k-points): 87 s on 16 vCPUs (Intel Xeon)."]}}